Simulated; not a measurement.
{"formula": "BaSr4Au2O8", "space_group": "I4/mmm", "property": "orbital make-up of the electronic states", "method": {"name": "r²SCAN, with Löwdin's projections of the states", "program": "our DFT code", "known_error": "In our tests on 61 crystals, our DFT code and VASP agreed within 0.05 eV on a centre and 1 point on a share nine times in ten, but another choice of orbitals often changes a share by 10 to 60% of itself, and typically moves a centre by 0.1 eV, or by 0.3 for an early metal's d and 0.7 for a metal's p."}, "notes": ["Our DFT code projects the states on free atoms' orbitals, made orthogonal by Löwdin's method, and our own script averages over energy, so counts and shares are approximate.", "A shell's centre is the mean energy of the middle 80% of its filled states, over all its element's atoms, and its marks are the means around their 10% and 90% points. Its count includes its share of the bonds, so a formally empty shell has one too.", "What a shell has below the lowest energy that is counted, as in the 2s bands of N, O and F, is left out, so its count can be short.", "Energies are from the valence-band top, and states are counted down to −12 eV, or −17 for Ba 5p. A shell may have gaps between its marks, so its centre is a mean and needn't be a level. Weight in a distant band can pull a mark far out, and the centre too.", "The shares of the highest filled and the lowest empty state are means over any states that are degenerate with them. Those within 0.3 eV can differ, since a flatter band nearby can outweigh that state.", "The rest of the states lies in shells that aren't named, such as most elements' outer s, or in no orbital, as between the atoms. Most metals' empty p shells aren't projected on, so their neighbours' counts and shares take in part of that weight.", "The empty d shells of Ba and Sr are projected on for the shares, and not for the counts.", "The d shells of Ba and Sr are wide enough to take in part of the neighbours' states, so their weight in the filled states can be too high.", "These states are calculated without spin–orbit coupling, which would split Au 5d and Ba 5p.", "The remaining notes are on the crystal's structure and ground state.", "In our tests on compounds of Rh, Ir, Pd, Pt or Au with oxygen or a halogen, the gap in r²SCAN was typically 30 to 50% narrower than HSE06's, which may itself be too wide."], "structure": {"cell": {"a": 8.434, "c": 6.584}, "sites": [["Ba", "2a", 0, 0, 0], ["Sr", "8h", 0.2784, 0.2784, 0], ["Au", "4d", 0, 0.5, 0.25], ["O", "16n", 0, 0.2603, 0.2432]], "relaxed_in": "r²SCAN", "starting_structure": "a calculated one, made by putting other elements into a structure from the Materials Project or the Crystallography Open Database and relaxing it with the learned potential PET-OMat"}, "values": {"filled_shells": {"Ba 5p": {"electrons_per_atom": 5.8, "centre_eV": -11.13, "lower_mark_eV": -11.2, "upper_mark_eV": -9.8}, "Au 5d": {"electrons_per_atom": 8.8, "centre_eV": -4.13, "lower_mark_eV": -5.5, "upper_mark_eV": -0.7}, "O 2p": {"electrons_per_atom": 5.2, "centre_eV": -2.0, "lower_mark_eV": -4.9, "upper_mark_eV": -0.5}}, "shares_within_0.3_eV_of_the_valence_band_top_percent": {"O 2p": 74, "Au 5d": 21, "Sr 4d": 2, "the rest": 2}, "shares_within_0.3_eV_of_the_conduction_band_bottom_percent": {"O 2p": 31, "Au 5d": 31, "Sr 4d": 14, "Ba 5d": 11, "the rest": 12}, "shares_of_the_highest_filled_state_percent": {"O 2p": 73, "Au 5d": 24, "the rest": 2}, "shares_of_the_lowest_empty_state_percent": {"Au 5d": 30, "O 2p": 26, "Sr 4d": 17, "Ba 5d": 14, "the rest": 13}}, "ground_state": {"method": "r²SCAN", "program": "our DFT code", "energy_above_hull_meV_per_atom": 0, "magnetic_order": "none"}, "notes_on_the_results": {"notes": ["The highest energy at which Ba 5p holds most of the states is −10.97 eV, and the next band begins 5.10 eV above that."]}, "run_times": {"this_property": ["Our DFT code, r²SCAN single point with density of states, 2 runs (15 atoms, 5×5×5 k-mesh, 11×11×11 k-mesh for the density of states): 17 to 19 s each on 16 vCPUs (AMD EPYC).", "Of these, the runs added for the analysis of the shells (methods run: r²SCAN) used 4.5 vCPU-minutes.", "Of these, the runs added for the analysis of the band edges (methods run: r²SCAN) used 5.1 vCPU-minutes.", "A calculation may also rest on runs that weren't added for it."]}}